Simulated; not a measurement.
{"formula": "Nb2Ru5ZnB2", "space_group": "P4/mbm", "property": "Bader charges", "method": {"name": "r²SCAN, with Bader's analysis of the density", "program": "our DFT code", "known_error": "In our tests on over 100 crystals, our DFT code's and VASP's mean charges of an element differed by 0.01 e in the median, and by about 0.3 e at most, in perchlorates, where our DFT code's match a calculation with all the electrons."}, "notes": ["Sites are numbered by element in the order of the structure's list, and are given only where an element's atoms differ by 0.05 e or more.", "A Bader charge is not an oxidation state: in a salt it's usually smaller, and in an alloy it also counts how the atoms share the space.", "Our own script averages the atoms' charges, and gives any maximum of the density on a bond between two like atoms of a non-metal or metalloid to those atoms.", "Electrons between the atoms, as in an electride, count as an atom's unless the density has a maximum there."], "values": {"mean_charges_e": {"Nb": 1.39, "Ru": -0.49, "Zn": 0.2, "B": -0.26}, "charges_of_unlike_sites_e": {"Ru1": -0.44, "Ru2": -0.5}, "mean_basin_volumes_Å3": {"Nb": 12.7, "Ru": 15.4, "Zn": 11.0, "B": 7.1}}, "structure": {"cell": {"a": 9.217, "c": 3}, "sites": [["Nb", "4g", 0.176, 0.676, 0], ["Ru", "2c", 0, 0.5, 0.5], ["Ru", "8j", 0.0713, 0.2153, 0.5], ["Zn", "2a", 0, 0, 0], ["B", "4g", 0.374, 0.874, 0]], "relaxed_in": "r²SCAN", "starting_structure": "a calculated one from the Alexandria database"}, "ground_state": {"method": "r²SCAN", "program": "our DFT code", "energy_above_hull_meV_per_atom": 0, "magnetic_order": "none"}, "run_times": {"this_property": ["Our DFT code, r²SCAN single point with Bader charges (20 atoms, 352 k-points): 34 s on 16 vCPUs (Intel Xeon)."]}}